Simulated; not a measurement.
{"title": "Diffusion of Ni through TiSi, by Si vacancies", "series": ["Guests in TiSi, on the Si site", "Ni in silicides, on a non-metal's site"], "method": "Plane-wave PAW DFT in our DFT code, in a neutral periodic cell of the ideal crystal, of fixed size, at 0 K, with no zero-point energy or spin–orbit coupling. The learned potential PET-MAD-S 1.6 proposed starting structures, and gives none of the values. r²SCAN relaxed them with quicker settings: a 2×2×2 k-mesh, a smearing of 0.2 eV, coarser grids, larger cores for a host's late metals, and plane waves that fade out around 390 eV. r²SCAN's energies are single points at those structures, on a 6×6×5 mesh (interpolated from a coarser one) with that cutoff at 510 eV and a search for lower electronic and magnetic states, and are extrapolated from a smearing of 0.1 eV to none. PBEsol, RPBE and optB86b-vdW gave single points on the coarse mesh, with spin only where r²SCAN has moments and with those structures stretched to each one's own lattice, and take r²SCAN's correction for the mesh.", "search": "The potential found 21 forms and tried 88 paths between them. r²SCAN then made 17 relaxations, screened the saddles that could matter by single points, and made 9 climbing-image elastic bands, from bent starts. No saddle's vibrations were calculated. The search allows one vacancy, within 5.0 Å of the guest, and at most one host atom on a wrong site, so it leaves out clusters of vacancies. This is diffusion through the perfect lattice, while in a real film grain boundaries are often much faster.", "definitions": "The migration barrier is the highest saddle of the lowest path found on which the guest can travel without end, over the defect's lowest form. The pair has to travel as a whole, so the vacancy must also get round the guest, or leave it and come back. A binding energy is positive where the two attract. The activation energies are the highest saddle over the lone guest on its site, with and without the cost of making the vacancy, and hold at low temperature while few guests are paired. But where a vacancy costs less than the binding energy, most guests on these sites are paired in equilibrium, so the one with equilibrium vacancies counts from the pair, and equals the migration barrier. Clusters aren't allowed for. A guest that prefers another sort of site has to pay that difference too. A removed host atom goes to a reservoir at either of two limits. Each is where the host meets that pure element (hexagonal close-packed Ti; diamond-cubic Si) or, if that comes first, where the other element's vacancies cost nothing. Each method has its own limits, which are named as in r²SCAN. These are outer bounds, which ignore antisites, the host's other compounds and any that the guest would form. A relaxation volume is by how much the defect would swell the crystal at a fixed shape (which the bulk modulus also assumes), and directions are on the conventional cell's three axes.", "known_errors": "Against measurements, the main method's activation energies with equilibrium vacancies, taken at a pure element's chemical potential or midway between the two and not at these records' narrower limits, were 51% off on average (2.25 eV, and at worst 101% too high, for Mo in MoSi₂) for 10 cases in TiC, ZrC, NbC, NiAl, MoSi₂, TiSi₂, CoSi₂ and TiN, and 9 were too high. That misses our mark for the values. The other functionals erred alike. The cell's size and the search's limits explain a part. The rest, which wasn't tested, is probably that real samples are off stoichiometry, and diffuse by clusters of defects or along boundaries. So diffusion in a real film may be many decades faster. The barrier wasn't checked apart from the other terms. In tests, a final mesh 1.6 times as dense moved 9 barriers by 0.01 eV on average (0.4% of their size, and 0.03 eV at most), and 21 vacancies' formation energies by 0.03 eV on average (1.4% of their size, and 0.13 eV at most). Cells of twice the size moved 14 barriers by 0.09 eV on average (3.0% of their size, and 0.39 eV at most), and 12 vacancies' formation energies by 0.07 eV on average (2.3% of their size, and 0.29 eV at most). VASP in our DFT code's place moved 7 barriers by 0.01 eV on average (0.3% of their size, and 0.02 eV at most), and 4 vacancies' formation energies by 0.01 eV on average (0.3% of their size, and 0.02 eV at most). The search can miss a lower path or form. Of 53 routes that a test searched again, twice as hard and with other potentials, 4 ended with a saddle or a resting form over 0.1 eV lower, and 2 with one that much higher, by up to 23% of the barrier. Binding energies are less sure in proportion. The denser mesh moved 7 of them by 0.03 eV on average (9% of their size, and 0.06 eV at most), and the larger cells moved 10 by 0.04 eV (10%, and 0.14 eV at most).", "doubts": ["Some of these results are doubtful; see the notes after them."], "host": {"name": "TiSi", "structure": "FeB type", "space_group": "Pnma (62)", "r²SCAN lattice constants, Å": [6.507, 3.631, 4.99], "r²SCAN bulk modulus, GPa": 155, "supercell": "96 sites, at least 11.91 Å from their images", "formation energy, eV per atom": {"r²SCAN": -0.8, "PBEsol": -0.85, "RPBE": -0.74, "optB86b-vdW": -0.77}, "r²SCAN mean Bader charges, e": {"Ti": 1.26, "Si": -1.26}, "r²SCAN chemical potentials, in eV from the pure elements'": {"Ti-rich": {"Ti": 0.0, "Si": -1.61}, "Si-rich": {"Ti": -1.61, "Si": 0.0}}}, "values": {"migration barrier, eV": {"r²SCAN": 2.89, "PBEsol": 2.78, "RPBE": 2.64, "optB86b-vdW": 2.67}, "vacancy's formation energy, eV": {"against pure Si": {"r²SCAN": 2.82, "PBEsol": 3.01, "RPBE": 2.55, "optB86b-vdW": 2.8}, "Ti-rich": {"r²SCAN": 1.21, "PBEsol": 1.3, "RPBE": 1.07, "optB86b-vdW": 1.25}, "Si-rich": {"r²SCAN": 2.82, "PBEsol": 3.01, "RPBE": 2.55, "optB86b-vdW": 2.8}}, "activation energy with equilibrium vacancies, eV": {"Ti-rich": {"r²SCAN": 3.98, "PBEsol": 3.97, "RPBE": 3.63, "optB86b-vdW": 3.83}, "Si-rich": {"r²SCAN": 5.59, "PBEsol": 5.68, "RPBE": 5.11, "optB86b-vdW": 5.37}}, "binding energy of the lowest pair, eV": {"r²SCAN": 0.12, "PBEsol": 0.11, "RPBE": 0.08, "optB86b-vdW": 0.1}, "activation energy at a fixed concentration of vacancies, eV": {"r²SCAN": 2.77, "PBEsol": 2.67, "RPBE": 2.56, "optB86b-vdW": 2.57}, "r²SCAN binding energy of a pair 4.91 Å apart, partly with the quicker settings, eV": 0.01, "the path's highest hop that moves the guest": {"in which": "the guest moves 2.01 Å", "its top over the lowest pair, eV": {"r²SCAN": 1.3, "PBEsol": 1.19, "RPBE": 1.1, "optB86b-vdW": 1.14}}, "directions": "That barrier is for travel along [0 1 0] or any equivalent. A vacancy that goes further than 5.0 Å from the guest wasn't tried, and might open more directions at that barrier.", "migration barrier in all three dimensions (an upper bound), eV": {"r²SCAN": 2.99, "PBEsol": 2.87, "RPBE": 2.71, "optB86b-vdW": 2.75}, "agreement": "r²SCAN, PBEsol, RPBE and optB86b-vdW put the migration barrier from 2.64 to 2.89 eV, a spread of 9% of r²SCAN's value."}, "rates": {"about": "Each is log₁₀ of a rate in s⁻¹, as ν exp(−E/kT) with that functional's energy. ν is 6.6 THz, the frequency in a sine-shaped well of the limiting hop's r²SCAN height, length and mass. That leaves out the entropy and the number of equivalent hops, which can add two or more decades, and an error of 0.1 eV is 0.75 decades at 400 °C.", "one pair's passages over the highest saddle": {"100 °C": {"r²SCAN": -26.3, "PBEsol": -24.7, "RPBE": -22.8, "optB86b-vdW": -23.2}, "400 °C": {"r²SCAN": -8.9, "PBEsol": -8.0, "RPBE": -6.9, "optB86b-vdW": -7.2}, "800 °C": {"r²SCAN": -0.8, "PBEsol": -0.2, "RPBE": 0.4, "optB86b-vdW": 0.3}}}, "the lowest form, in r²SCAN": {"form": "The guest is on a site of Si, 0.06 Å from its centre. Empty site: Si (3.4 Å from the guest).", "guest's nearest atoms' distances, Å": {"Si": [2.3, 2.3], "Ti": [2.5, 2.51, 2.51, 2.6, 2.6, 2.71, 2.8]}, "guest's Bader charge, e": -1.52, "guest's Bader volume, Å³": 18.0, "guest's moment, μB": 0.03, "relaxation volume, Å³": -4.1, "atoms around the guest (x y z from it, Å)": "Si -0.58 1.76 1.36; Si -0.58 -1.76 1.36; Ti 0.78 0.00 -2.38; Ti 1.77 -1.79 0.05; Ti 1.77 1.79 0.05; Ti -1.47 -1.80 -1.17; Ti -1.47 1.80 -1.17; Ti 0.83 0.00 2.58; Ti -2.46 0.00 1.34; Si -3.29 0.00 -1.08"}, "the highest saddle, in r²SCAN": {"on a hop in which": "an atom of Si moves 3.31 Å", "that atom's nearest atoms' distances, Å": {"Ti": [2.3, 2.32, 2.53, 2.72, 2.77]}, "guest's nearest atoms' distances, Å": {"Si": [2.25, 2.31], "Ti": [2.34, 2.47, 2.49, 2.6, 2.69, 2.7, 2.78]}, "guest's Bader charge, e": -1.47, "guest's Bader volume, Å³": 16.8, "guest's moment, μB": 0.01, "relaxation volume, Å³": 3.6, "atoms around the guest (x y z from it, Å)": "Si -0.35 -1.76 1.36; Si -0.33 1.87 1.32; Ti 1.95 1.28 0.13; Ti -1.19 -1.79 -1.21; Ti -1.17 1.85 -1.18; Ti -2.22 0.04 1.35; Ti 1.09 0.00 -2.46; Ti 2.02 -1.79 0.02; Ti 1.03 0.01 2.58; Si -3.00 0.04 -1.09"}, "path": {"about": "Energies here are r²SCAN's with the quicker settings, over form A, which is the lowest with the final ones. These hops can be repeated without end, and each round advances the guest by 1.82 Å along [0 1 0] on average.", "forms": {"A": {"energy, eV": 0.0, "form": "The guest is on a site of Si, 0.06 Å from its centre. Empty site: Si (3.4 Å from the guest)."}, "B": {"energy, eV": 0.12, "form": "The guest is on a site of Si, 0.09 Å from its centre. Empty site: Si (4.2 Å from the guest)."}, "C": {"energy, eV": 0.1, "form": "The guest is on a site of Si, 0.1 Å from its centre. Empty site: Si (5.0 Å from the guest)."}, "D": {"energy, eV": 0.15, "form": "The guest is on a site of Si, 0.1 Å from its centre. Empty site: Si (3.6 Å from the guest)."}, "E": {"energy, eV": 0.66, "form": "The guest is on a site of Si, 0.22 Å from its centre. Empty site: Si (2.2 Å from the guest)."}}, "hops": [{"from": "A", "to": "B", "in which": "an atom of Si moves 2.17 Å", "top, eV": 0.96}, {"from": "B", "to": "C", "in which": "an atom of Si moves 2.12 Å", "top, eV": 0.9}, {"from": "C", "to": "D", "in which": "an atom of Si moves 3.31 Å", "top, eV": 2.88}, {"from": "D", "to": "E", "in which": "an atom of Si moves 2.23 Å", "top, eV": 1.35}, {"from": "E", "to": "E", "in which": "the guest moves 2.01 Å", "top, eV": 1.26}, {"from": "E", "to": "D", "in which": "an atom of Si moves 2.23 Å", "top, eV": 1.35}, {"from": "D", "to": "C", "in which": "an atom of Si moves 3.31 Å", "top, eV": 2.88}, {"from": "C", "to": "B", "in which": "an atom of Si moves 2.12 Å", "top, eV": 0.9}, {"from": "B", "to": "A", "in which": "an atom of Si moves 2.17 Å", "top, eV": 0.96}]}, "notes_on_the_results": {"doubts": ["A host atom's hop limits the path, and atoms can take wrong sites well under its top. Cycles with two host atoms on wrong sites weren't tried, so the barrier is an upper bound."]}, "run_times": ["r²SCAN relaxation of the perfect supercell, in our DFT code (96 atoms): 67 s on 16 vCPUs (AMD EPYC).", "r²SCAN single points at the full cutoff, on the fine mesh with a search for lower electronic states, and on the coarse mesh, in our DFT code, 9 runs (95 to 96 atoms): 23 to 60 s each on one H100.", "single points in PBEsol, RPBE, optB86b-vdW, in our DFT code, 4 runs (95 to 96 atoms): 10 to 98 s each on one H100.", "relaxations of a reference crystal or molecule in each functional, in our DFT code, 8 runs (1 to 8 atoms): 6 to 78 s each on 8 vCPUs (AMD EPYC).", "a search for forms and paths with the learned potential PET-MAD-S 1.6, which only proposes structures (95 atoms): 1,284 s on 8 vCPUs (AMD EPYC).", "a stretch of the search for the lowest path, which is many r²SCAN relaxations and elastic bands, in our DFT code (95 atoms): 528 s on one H100.", "a search for single sites' forms with the learned potential PET-MAD-S 1.6, which only proposes structures, 2 runs (95 to 96 atoms): 75 to 282 s each on 4 vCPUs (Intel Xeon).", "r²SCAN relaxations of one site, in our DFT code, 2 runs (95 to 96 atoms): 70 to 172 s each on 8 vCPUs (AMD EPYC, AMD EPYC 9755)."]}